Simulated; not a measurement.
{"subject": "Diffusion of one Mo adatom on Pt(111)", "series": ["Adatoms on Pt(111), in which the adatom changes", "Mo adatoms on metals' close-packed faces, in which the substrate's metal changes"], "substrate": "The cell has Pt₆₄ and one adatom, in 11.10 × 11.10 Å at 60°, and is 22.3 Å high. It was cut from the fcc crystal (a = 3.926 Å in r²SCAN+rVV10), with close-packed rows along x, and its lowest 32 atoms are held. The clean slab was relaxed in each semilocal method, also from one random shake, which found nothing lower by over 0.02 eV. No other reconstruction was tried, whatever the real face does.", "method": {"r²SCAN+rVV10": "Plane-wave PAW in the DFT code, with a cutoff of 570 eV (the middle of a smooth one), 3 × 3 k-points centred on Γ, Gaussian smearing of 0.15 eV extrapolated to zero, and a dipole correction. Spin is collinear, with a free moment. Each site and saddle is converged to 0.03 eV/Å on DFT's own forces, and each saddle's DFT curvature along its path is negative or nearly zero, unless a doubt says otherwise. Forces had an SCF tolerance of 1e-6 eV an atom, which is looser than the default. Each energy had the default, and the program's search for lower electronic states.", "PBEsol": "Converged in the same way at its own lattice constant (-0.2%), with a cutoff of 420 eV. Its points began at r²SCAN+rVV10's, and it had no search of its own for other sites or paths.", "RPBE": "Converged in the same way at its own lattice constant (+1.7%), with a cutoff of 420 eV. Its points began at r²SCAN+rVV10's, and it had no search of its own for other sites or paths.", "search": "The learned potential PET-MAD-S v1.6.0 and then PET-OMAD-S v1.0.0, corrected to this case's 16 r²SCAN+rVV10 points, proposed the structures. From 6 unlike places it found 2 sites and traced 2 paths between sites, and 4 exchanges with one surface atom, of which DFT followed the lowest if it came within about 0.6 eV of the hops. Every energy here is DFT's, but which sites a saddle joins, and the stability of each point in other directions, rest on that corrected potential. An exchange that DFT didn't follow can still end far below the adatom's lowest site.", "left_out": "The energies have no zero-point or thermal part, and no spin–orbit coupling. The cell is neutral, and the surface has no defects but those named."}, "known_errors": ["Against 87 measured barriers on flat faces, mostly of metals, r²SCAN+rVV10's median error is 26% (0.08 eV), more often too high than too low, which misses our mark of 20%. Between cases that share an adatom or a substrate and differ by over 0.1 eV, it has the right order in 169 of 186 pairs, with a mean error of 47% of the mean difference. The measurements have errors too, and those of different laboratories sometimes differ severalfold. On the 67 that all three have, the median errors are 25% in r²SCAN+rVV10, 26% in PBEsol and 19% in RPBE.", "Against 26 measured adsorption energies of metal atoms, nearly all on metals, r²SCAN+rVV10's median error is 26% (0.53 eV; always guessing the measured median gives 15%), and it binds too strongly in 21. That misses our mark of 10%.", "A harder search from other starts, begun on another potential, was made for 24 random cases of this sort. It changed none of 31 barriers by over 0.03 eV, and 2 more had a value in only one of the searches. Rearranged structures are only met by chance, and it met one over 0.1 eV below the usual search's lowest in 1 of those cases. In one its lowest site was 1.6 eV (20%) higher.", "In 15 random cases on flat metals, two more layers with a finer k-mesh and more vacuum changed barriers by a mean of 0.01 eV (2% of their mean size) and at most 0.03 eV, and adsorption energies by a mean of 0.04 eV (1% or less of their mean size) and at most 0.14 eV. In 1 case the larger cell gave no barrier. In one more the two cells' lowest sites were unlike structures, 2.8 eV apart.", "In 11 random cases on flat metals, a wider cell changed barriers by a mean of 0.01 eV (3% of their mean size) and at most 0.07 eV, and adsorption energies by a mean of 0.04 eV (1% of their mean size) and at most 0.11 eV. In one more the two cells' lowest sites were unlike structures, 1.1 eV apart."], "meanings": "An adsorption energy is from the clean slab and the free atom, and is negative where the atom binds. A barrier for hopping is the highest saddle on the lowest route that was found from the adatom's lowest site to a copy of it, less that site's energy. A structure counts as rearranged, and not as a site, if an atom of the slab has left its place, or if the adatom lies over 2 Å below where it would touch the slab from above (by covalent radii).", "doubts": ["Some of these results are doubtful; see the notes after them."], "energies_eV": {"barrier for hopping, in the easiest direction": {"r²SCAN+rVV10": 0.416, "PBEsol": 0.427, "RPBE": 0.404}, "adsorption energy": {"r²SCAN+rVV10": -4.503, "PBEsol": -5.442, "RPBE": -4.302}}, "agreement_between_methods": ["The barrier for hopping spans 0.023 eV among these 3 methods, or 6% of their mean size.", "The adsorption energy spans 1.140 eV among these 3 methods, or 24% of their mean size.", "They agree on the sign of each energy that more than one of them gives."], "rates_per_second": {"about": "At 25, 100, 250 and 400 °C, for crossing one copy of that saddle from the site that its barrier counts from, by transition-state theory with no tunnelling or recrossing. Every method takes r²SCAN+rVV10's prefactors, which treat the adatom alone, on a held slab, as a quantum harmonic oscillator. The prefactors haven't been checked against measurements, and an error of 0.1 eV in a barrier changes a rate 49-fold at 25 °C and 5.6-fold at 400 °C.", "hopping, in the easiest direction": {"prefactor": "9.6e12, 9.4e12, 9.2e12, 9.1e12 (from vibrations of 5.6, 5.6 and 7.1 THz at the site, and 4.5 and 5.6 THz across the saddle)", "r²SCAN+rVV10": "8.9e5, 2.3e7, 9.0e8, 7.0e9", "PBEsol": "5.8e5, 1.6e7, 7.1e8, 5.8e9", "RPBE": "1.4e6, 3.3e7, 1.2e9, 8.6e9", "fastest_over_slowest": "2.4, 2, 1.7, 1.5"}}, "routes_in_r²SCAN+rVV10": {"barrier for hopping, in the easiest direction": "Routes of this height span the whole plane. On the corrected potential one of them has 2 moves, of 1.6 and 1.6 Å, and advances by (-2.8, 0.0) Å."}, "sites_and_saddles_in_r²SCAN+rVV10": {"lowest site": {"place": "an fcc hollow (above no atom of the second layer)", "nearest_neighbours_A": "3 Pt at 2.32", "height_over_the_clean_slab's_outermost_atom_A": 1.54, "most_displaced_atom_of_the_slab": "Pt, by 0.28 Å", "adatom's_Bader_charge_e": 1.04, "adatom's_Hirshfeld_moment_muB": 0.0, "change_in_the_work_function_eV": -0.99, "atoms_around_the_adatom_A": "Mo 0.00 0.00 0.00; Pt -1.60 -0.92 -1.41; Pt 0.00 1.85 -1.41; Pt 1.60 -0.92 -1.41; Pt 0.00 -3.21 -1.53; Pt -2.78 1.61 -1.53; Pt 2.78 1.61 -1.53; Pt 0.00 -1.58 -3.74; Pt -1.37 0.79 -3.74; Pt 1.37 0.79 -3.74"}, "saddle of the hop": {"energy_over_the_lowest_site_eV": 0.416, "place": "a bridge", "nearest_neighbours_A": "2 Pt at 2.33, 1 Pt at 2.63, 1 Pt at 2.70", "height_over_the_clean_slab's_outermost_atom_A": 1.62, "most_displaced_atom_of_the_slab": "Pt, by 0.30 Å", "adatom's_Bader_charge_e": 1.02, "adatom's_Hirshfeld_moment_muB": -1.15, "cell's_moment_muB": 1.54, "change_in_the_work_function_eV": -0.89, "adatom's_rough_share_of_the_motion_along_the_path": 0.81, "atoms_around_the_adatom_A": "Mo 0.00 0.00 0.00; Pt 1.68 -0.05 -1.62; Pt -1.68 -0.05 -1.62; Pt 0.00 2.24 -1.38; Pt 0.00 -2.32 -1.39; Pt 0.00 -0.86 -3.80; Pt 2.83 2.40 -1.61; Pt -2.83 2.40 -1.61; Pt 2.83 -2.50 -1.62; Pt -2.83 -2.50 -1.62"}, "other site 1": {"energy_over_the_lowest_site_eV": 0.15, "place": "an hcp hollow (above an atom of the second layer)", "nearest_neighbours_A": "3 Pt at 2.34", "height_over_the_clean_slab's_outermost_atom_A": 1.53, "most_displaced_atom_of_the_slab": "Pt, by 0.25 Å", "adatom's_Bader_charge_e": 1.04, "adatom's_Hirshfeld_moment_muB": -0.78, "cell's_moment_muB": 2.05, "change_in_the_work_function_eV": -0.88, "atoms_around_the_adatom_A": "Mo 0.00 0.00 0.00; Pt 0.00 -1.84 -1.44; Pt -1.59 0.92 -1.44; Pt 1.59 0.92 -1.44; Pt -2.79 -1.61 -1.51; Pt 0.00 3.22 -1.51; Pt 2.79 -1.61 -1.51; Pt 0.00 0.00 -3.66"}}, "clean_surface": {"work_function_eV": {"r²SCAN+rVV10": 5.83, "PBEsol": 5.81, "RPBE": 5.55}, "top_layer's_d_band_centre_from_the_Fermi_level_eV": {"r²SCAN+rVV10": {"Pt": -2.36}}}, "free_atom": {"moment_muB": {"r²SCAN+rVV10": 6.0, "PBEsol": 6.0, "RPBE": 6.0}}, "notes_on_the_results": {"doubts": ["For the clean slab, the program warned in r²SCAN+rVV10 that it couldn't rule out a lower magnetic state.", "For the lowest site and other site 1, the program warned in r²SCAN+rVV10 that it couldn't confirm the electronic state as the lowest."]}, "run_times": ["r²SCAN+rVV10 relaxation of a bulk metal in the DFT code (1 atoms): 10 s on 8 vCPUs (AMD EPYC).", "r²SCAN+rVV10 relaxation of a clean slab (64 atoms): 1,161 s on 16 vCPUs (AMD EPYC).", "search for sites and paths on the learned potential PET-MAD-S v1.6.0 (65 atoms): 229 s on 8 vCPUs (AMD EPYC).", "r²SCAN+rVV10 single points that steer the search in the DFT code, 5 runs (65 atoms): 306 to 598 s each on 16 vCPUs (AMD EPYC).", "search for sites and paths on the learned potential PET-OMAD-S v1.0.0, corrected to the DFT points so far, 3 runs (65 atoms): 93 to 231 s each on 8 vCPUs (AMD EPYC, Intel Xeon).", "r²SCAN+rVV10 points that settle a minimum, and its search for lower states, in the DFT code, 2 runs (65 atoms): 1,880 to 2,205 s each on 16 vCPUs (AMD EPYC).", "r²SCAN+rVV10 points that settle a saddle, and its search for lower states, in the DFT code (65 atoms): 1,299 s on 16 vCPUs (AMD EPYC).", "r²SCAN+rVV10 single point of a clean slab, with the search for lower states, in the DFT code (64 atoms): 1,027 s on 16 vCPUs (AMD EPYC).", "r²SCAN+rVV10 states of a free atom in the DFT code (1 atoms): 34 s on 8 vCPUs (AMD EPYC).", "r²SCAN+rVV10 single points for the adatom's vibrations in the DFT code, 2 runs (65 atoms): 446 to 1,374 s each on 16 vCPUs (AMD EPYC).", "PBEsol relaxation of a bulk metal in the DFT code (1 atoms): 7 s on 8 vCPUs (AMD EPYC).", "PBEsol relaxation of a clean slab, 2 runs (64 atoms): 21 to 217 s each on 16 vCPUs (AMD EPYC).", "PBEsol single point of a clean slab, with the search for lower states, in the DFT code (64 atoms): 193 s on 16 vCPUs (AMD EPYC).", "PBEsol states of a free atom in the DFT code (1 atoms): 10 s on 8 vCPUs (AMD EPYC).", "PBEsol points that settle a minimum, and its search for lower states, in the DFT code, 2 runs (65 atoms): 333 to 401 s each on 16 vCPUs (AMD EPYC).", "PBEsol points that settle a saddle, and its search for lower states, in the DFT code (65 atoms): 527 s on 16 vCPUs (AMD EPYC).", "RPBE relaxation of a bulk metal in the DFT code (1 atoms): 8 s on 8 vCPUs (AMD EPYC).", "RPBE relaxation of a clean slab, 2 runs (64 atoms): 15 to 217 s each on 16 vCPUs (AMD EPYC).", "RPBE single point of a clean slab, with the search for lower states, in the DFT code (64 atoms): 237 s on 16 vCPUs (AMD EPYC).", "RPBE states of a free atom in the DFT code (1 atoms): 9 s on 8 vCPUs (AMD EPYC).", "RPBE points that settle a minimum, and its search for lower states, in the DFT code, 2 runs (65 atoms): 427 to 473 s each on 16 vCPUs (AMD EPYC).", "RPBE points that settle a saddle, and its search for lower states, in the DFT code (65 atoms): 552 s on 16 vCPUs (AMD EPYC)."]}